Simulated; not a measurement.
{"formula": "Y2AuGa3", "space_group": "Fmmm", "property": "optical response and colour of a metal", "method": {"name": "r²SCAN", "program": "dft", "known_error": "In our tests on 21 metals, its reflectance near 633 nm missed the measured one by 4 percentage points in the median, but by 19 to 28 in copper, TiN and AuAl₂, and in an earlier test by 38 in VN."}, "notes": ["The spectrum is that of independent particles, without local fields or spin–orbit coupling. The free electrons' damping isn't calculated, but taken as 0.1 eV. The transitions between bands are smeared by 0.1 eV, and their lifetimes, which would smooth peaks and dips, are left out.", "A reflectance is a flat surface's at normal incidence, and the colour is that of its mirror reflection in daylight. They and ε are means over polarisations. The film is free-standing and has that mean ε, and the sunlight is AM1.5G. The sphere is far smaller than the wavelength, and a value for a range is a mean over photon energy.", "The lowest plasmon is taken as the first energy at which ε₁ rises through zero with an ε₂ under 2, or under 5 if that zero is sharp. The strongest peak of energy loss can lie far higher. Over 8 eV ε₁ often grazes zero, so the plasmon can be many eV wide, and another zero could have counted. Its energy hasn't been tested against measurement."], "structure": {"cell": {"a": 7.566, "b": 8.719, "c": 15.135}, "sites": [["Y", "8f", 0.25, 0.25, 0.25], ["Y", "8g", 0.2427, 0, 0], ["Au", "8i", 0, 0, 0.1686], ["Ga", "8i", 0, 0, 0.337], ["Ga", "16m", 0, 0.2463, 0.4178]], "relaxed_in": "r²SCAN", "starting_structure": "a calculated one from the Alexandria database"}, "values": {"unscreened_plasma_energy_of_free_electrons_eV": 3.87, "least_unscreened_plasma_energy_over_polarisations_eV": 3.2, "polarisation_of_plasmon_and_onset": "along a", "lowest_plasmon_eV": 13.71, "interband_onset_eV": null, "reflectance_percent": {"450 nm": 45, "550 nm": 47, "633 nm": 54, "650 nm": 56}, "permittivity_at_633_nm": {"ε1": -3.8, "ε2": 18}, "interband_ε2": {"0.5 eV": 67, "0.75 eV": 29, "1 eV": 16, "1.25 eV": 15, "1.5 eV": 22, "2 eV": 16, "3 eV": 11, "5 eV": 9.9}, "plasmonic_quality_−ε1/ε2_at_633_nm": 0.22, "colour_CIELAB": {"L*": 75, "a*": 5, "b*": 4, "C*": 7}, "sunlight_absorbed_by_an_opaque_piece_percent": 44, "daylight_through_a_10_nm_film_percent": 32, "width_of_hyperbolic_range_eV": 0.0, "absorption_of_a_small_sphere_in_water_um2_per_um3": {"400 to 700 nm": 18, "700 to 1350 nm": 6.0}, "mean_interband_ε2_from_800_to_2500_nm": 25}, "ground_state": {"method": "r²SCAN", "program": "dft", "energy_above_hull_meV_per_atom": 29, "magnetic_order": "none"}, "notes_on_the_results": {"notes": ["The free electrons' plasma energy is 3.87 eV (4.8 along a, 3.3 along b and 3.2 along c). The plasmon is given for light polarised along a, where the crystal conducts best. That polarisation's ε₁ first rises through zero at 2.06 eV, but with an ε₂ of 8.5 that is too damped to count as a plasmon. The lowest zero that is sharp, or has little loss, is the plasmon at 13.71 eV.", "Up to 8 eV, the mean ε₂ of the transitions between bands has a local peak of 22 at 1.7 eV. For light polarised along a, the ε₂ of the transitions between bands is already over 1 at 0.3 eV, the lowest energy that is looked at, so no onset is given. A clear window, in which it stays under 1 just above the plasmon, is looked for only where the plasmon lies under 5 eV.", "At 633 nm, by axis, ε is −1.5 + 8.1i along a, −5.1 + 24i along b and −4.9 + 21i along c. Depending on the polarisation, it reflects 43% along a, 61% along b and 59% along c, a contrast of 17 points by the unrounded values.", "The absorption of a small sphere of it in water has no strong, clear peak between 0.5 and 5 eV, but rises to 53 μm² per μm³ by 5 eV. The sphere's plasmon needs ε₁ near −3.5 and a small ε₂.", "From 2.71 eV to 4.16 eV, ε₁ is negative for one polarisation and positive for another, and that is the widest of several such stretches. But to count as hyperbolic it has to be larger in size than ε₂ in both, and no such range is 0.05 eV wide. Within that stretch it comes nearest at 3.14 eV, where ε is −2.5 + 9.4i along a, 3.0 + 11i along b and 2.8 + 12i along c."]}, "run_times": {"this_property": ["r²SCAN single point with independent-particle optics (12 atoms, 256 k-points, 173 bands, k·p interpolation between the k-points): 2.2 min on 4 vCPUs (Intel Xeon)."]}}